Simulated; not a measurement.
{"formula": "LaB3O6", "space_group": "C2/c", "property": "point defect", "of": {"defect": "Cl on O's site", "site": ["O", "8f", 0.2012, 0.4162, 0.4957]}, "method": {"name": "r²SCAN supercell at one k-point, searched from several starting structures in PBEsol, corrected for its size, and set against HSE06's band edges", "program": "VASP 6.6.1, with our DFT code for the band edges and the permittivity, and pydefect 0.10.1 for the correction", "known_error": "Twenty donors' levels were 0.15 eV from measured ones on average, but the seven deeper than 0.1 eV were 0.4 off and the worst 1.4; formation energies were 0.5 eV off for Schottky and Frenkel pairs, nearly all in halides, and a like calculation of neutral oxygen vacancies was 0.8 eV off."}, "notes": ["The remaining notes are on the crystal's structure and ground state.", "The gap in r²SCAN is typically 20 to 30% too narrow, by our tests."], "caution": "Some of these results are doubtful; see the notes after them.", "values": {"host_band_gap_eV": 7.39, "stable_charges": [1, -1], "transition_levels": [{"charges": "+1/-1", "above_valence_band_eV": 4.9, "below_conduction_band_eV": 2.49}], "formation_energy_with_fermi_level_at_valence_band_top_eV": {"+1": -1.62, "0": 3.91, "-1": 8.18}, "formation_energy_with_fermi_level_in_mid_gap_eV": 2.08, "growth_for_these_energies": {"favours_the_defect": "most", "chemical_potentials_from_elements_at_0_K_eV": {"Cl": -2.52, "O": -4.27}, "in_equilibrium_with": ["the phases into which the crystal would decompose, in its place", "solid LaBO₃ from the Materials Project", "solid La₄B₁₄O₂₇ from the Materials Project", "solid B₆O from the Materials Project", "solid LaB₂O₄Cl from the Materials Project"]}}, "structure": {"cell": {"a": 9.943, "b": 8.177, "c": 6.515, "beta": 127.09}, "sites": [["La", "4e", 0, 0.1994, 0.25], ["B", "4e", 0, 0.7784, 0.25], ["B", "8f", 0.2264, 0.4304, 0.08], ["O", "8f", 0.1029, 0.3123, 0.9893], ["O", "8f", 0.1062, 0.1142, 0.7163], ["O", "8f", 0.2012, 0.4162, 0.4957]], "relaxed_in": "r²SCAN", "starting_structure": "a measured one from the Crystallography Open Database"}, "ground_state": {"method": "r²SCAN", "program": "our DFT code", "energy_above_hull_meV_per_atom": 7, "magnetic_order": "none"}, "notes_on_the_results": {"notes": ["Charges from +1 to −1 were calculated, in a supercell of 80 atoms whose images lie 9.9 Å apart. There, at one mean-value k-point, away from Γ, VASP relaxed 13 defect structures with PBEsol, and then, with r²SCAN, the best at each charge that the defect held. A relaxation stops, often at its first step in the second functional, once it is predicted to gain under 4 meV more in the first or 8 meV in the second, and that gain is counted. One that runs out of steps may have up to 50 meV left. The size correction (after Kumagai and Oba) uses a static permittivity of 8.1 to 9.5 by axis. Of three sites it is on the one that is lowest at a charge of +1, by 1.31 and 1.58 eV in PBEsol. Its other charges were started only there, and on another site its levels may differ.", "Aligned by the mean electrostatic potential, HSE06's valence-band top lies 0.85 eV below r²SCAN's, and its conduction-band bottom 1.03 eV above r²SCAN's, whose gap is 5.52 eV with the supercell's settings. Unless it is said below, a deep level stays put while those edges move, so its depth changes by that edge's shift.", "The level (+1/−1) takes more than one electron at once (negative U), and there the charge 0 lies 0.63 eV higher.", "At a charge of +1, it has 1 B at 1.95 Å and 1 La at 2.70 Å, where O had 1 B at 1.33 Å and 1 La at 2.42 Å, and lies 0.3 Å off the site, and one B atom has moved 0.8 Å away from the defect's site. At a charge of −1, it has 2 La at 2.62 to 2.79 Å, 5 O at 2.68 to 3.09 Å and 2 B at 2.80 to 3.17 Å, where O had 2 B at 1.33 to 2.87 Å, 5 O at 2.34 to 2.97 Å and 2 La at 2.42 to 2.55 Å, and one B atom has moved 2.0 Å away from the defect's site.", "These energies put the crystal 7 meV per atom above its competing phases of other formulas, which is within the functional's error, so it is taken as level with them, which narrows the chemical potentials' range or fixes them.", "Much of the conduction-band bottom lies on La, whose 4f levels r²SCAN misplaces, so the defect's levels are less sure than usual.", "Cl₂ and O₂ are taken as no richer than at 1000 K and 1 bar, and all else is at 0 K. With the Fermi level less than 1.62 eV above the valence-band top its energy is below zero, so it would form until it had pushed the Fermi level back.", "Only the nearest neighbours are listed, so longer bonds may be left out. HSE06 often makes so wide a gap too narrow, by a few tenths of an eV or, in the widest, by over 2 eV, so levels may lie further from one edge or both than is given, and one just inside the true gap may be missed. The edges' error also passes into the formation energies of charged states, and of those with a shallow or localised carrier.", "Another form of this crystal is 5 meV per atom lower, so this one may be unstable to a distortion that this supercell can't hold."]}, "run_times": {"this_property": ["Our DFT code, r²SCAN single point (20 atoms, 48 k-points): 12 s on 4 vCPUs (AMD EPYC).", "Our DFT code, HSE06 single point with band energies (20 atoms, 3×3×3 k-mesh, bands at 2 k-points): 50 s on 16 vCPUs (AMD EPYC).", "Our DFT code, r²SCAN single point with band energies (20 atoms, 100 k-points, bands at 4 k-points): 13 s on 4 vCPUs (AMD EPYC).", "Our DFT code, r²SCAN DFPT Γ-point phonons, permittivity and Born charges with their ground state (20 atoms, 48 k-points, further k-points of its own for the field's response): 25 s on 16 vCPUs (AMD EPYC).", "pydefect, finite-size charge corrections, 12 runs: 2 to 3 s each on 4 vCPUs (AMD EPYC), summing to 28 s.", "Its runs, timed or not, include those on the perfect crystal, and any on an element, but not those behind its hull of competing phases."]}}